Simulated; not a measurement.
{"formula": "C12H11AgF3N3O3S2", "space_group": "P-1", "property": "relaxed structure and formation energy", "method": {"name": "r²SCAN+rVV10", "program": "dft", "known_error": "On molecular and organic crystals with hydrogen in our tests, none with a Hubbard U, it put 14 formation energies 0.1 eV per atom below their measured enthalpies, and made volumes 5% too small, on average. Its competing phases and elements may have used any of our builds. Put on one zero, their energies agreed within 0.13 meV per atom in nine of ten, but about one magnetic run in fifty ended in another state."}, "notes": ["The hull is built from a list of measured and predicted phases of these elements, in the same method. Most of those were relaxed by a learned potential and then loosely by DFT, which in a few left the potential's cell as it was.", "In our tests the cohesive energies of 22 transition metals missed by 0.4 eV per atom on average, and a compound carries its elements' errors in proportion.", "The formation energy leaves out zero-point energy, which matters with so much hydrogen.", "The cohesive energy is relative to free atoms, and not to free molecules.", "An organic compound can lie far above the hull and still keep, since its bonds change only over high barriers.", "The groups are judged by their atoms' distances, and leave out bonds to metals.", "A label such as C1 counts that element's sites, in the structure's order.", "The formation energy is relative to fcc Ag, graphite, O₂ molecules, N₂ molecules, H₂ molecules, orthorhombic S₈ and F₂ molecules.", "Our list of phases has no other structure of this formula, so none was compared.", "r²SCAN+rVV10 puts Cu's and Ag's filled d levels too high, so such a compound's gap is typically 0.6 to 1.1 eV too narrow, and can close."], "caution": "Some of these results are doubtful; see the notes after them.", "values": {"formation_energy_eV_per_atom": -0.372, "energy_above_hull_meV_per_atom": 291, "cohesive_energy_eV_per_atom": 4.75, "band_gap_eV": 2.96, "gap_is_direct": false, "least_direct_gap_eV": 2.98, "density_g_per_cm3": 2.1, "volume_Å3_per_atom": 10.71, "magnetic_order": "none", "covalent_groups_of_non_metals_per_formula_unit": {"C11H11N3S": 1, "CF3O3S": 1}, "dimensions_of_bonding": 0, "is_polar": false, "nearest_neighbours_Å": {"C–H": 1.08, "C–N": 1.32, "C–F": 1.34, "O–S": 1.45, "C–S": 1.75, "Ag–N": 2.15}, "neighbours": {"Ag": "2 N at 2.15 Å (166° apart) and 2 O at 2.69 and 2.72 Å [AgN₂O₂, with angles of 75 to 166°]", "C1, C2, C4 and C9": "1 H at 1.08 Å and 2 C at 1.38 to 1.40 Å (C–C–C 117 to 119°)", "C3 and C7": "1 H at 1.08 Å, 1 N at 1.34 Å and 1 C at 1.38 Å (N–C–C 122°)", "C5 and C10": "1 N at 1.34 to 1.35 Å and 2 C at 1.39 to 1.50 Å", "C6": "2 H at 1.09 Å (110° apart), 1 C at 1.50 Å and 1 S at 1.82 Å (C–C–S 111°)", "C8": "3 F at 1.34 Å and 1 S at 1.85 Å", "C11": "2 N at 1.32 and 1.34 Å (126° apart) and 1 S at 1.75 Å", "C12": "3 H (2 at 1.09 and 1 at 1.10 Å) and 1 C at 1.49 Å", "O1": "1 S at 1.46 Å and 2 Ag at 2.69 and 2.72 Å", "O2 and O3": "1 S at 1.45 Å", "N1 and N2": "2 C at 1.34 to 1.35 Å (116 to 119° apart) and 1 Ag at 2.15 Å", "N3": "2 C at 1.32 and 1.34 Å (118° apart)", "H1, H2, H3, H4, H5, H6, H7, H8, H9, H10 and H11": "1 C at 1.08 to 1.10 Å", "S1": "3 O (2 at 1.45 and 1 at 1.46 Å) and 1 C at 1.85 Å", "S2": "2 C at 1.75 and 1.82 Å (100° apart)", "F1, F2 and F3": "1 C at 1.34 Å"}, "shortest_distances_of_other_pairs_Å": {"Ag–C": 2.99}, "lowest_mixture_of_other_formulas": [{"formula": "NH4HF2", "space_group": "Pmna", "share_of_atoms": 0.343, "formation_energy_eV_per_atom": -1.183, "structure_is_from": "the Materials Project"}, {"formula": "C", "share_of_atoms": 0.293}, {"formula": "NH4HCO3", "space_group": "Pccn", "share_of_atoms": 0.143, "formation_energy_eV_per_atom": -0.965, "structure_is_from": "the Materials Project"}, {"formula": "C3H3O3N3", "space_group": "C2/c", "share_of_atoms": 0.114, "formation_energy_eV_per_atom": -0.711, "structure_is_from": "the Materials Project"}, {"formula": "AgS2", "space_group": "Pa-3", "share_of_atoms": 0.086, "formation_energy_eV_per_atom": -0.093, "structure_is_by_analogy": true}, {"formula": "CO2", "space_group": "Pa-3", "share_of_atoms": 0.021, "formation_energy_eV_per_atom": -1.384, "structure_is_from": "the Materials Project"}], "energy_above_that_mixture_meV_per_atom": 291}, "structure": {"cell": {"a": 8.763, "b": 9.113, "c": 10.495, "alpha": 75.87, "beta": 86.48, "gamma": 67.39}, "sites": [["Ag", "2i", 0.2312, 0.4979, 0.4167], ["C", "2i", 0.1882, 0.8038, 0.0243], ["C", "2i", 0.1954, 0.9484, 0.0385], ["C", "2i", 0.1843, 0.6879, 0.1363], ["C", "2i", 0.1959, 0.9737, 0.1635], ["C", "2i", 0.194, 0.851, 0.2719], ["C", "2i", 0.1989, 0.8699, 0.4091], ["C", "2i", 0.21, 0.1854, 0.5978], ["C", "2i", 0.251, 0.4432, 0.8268], ["C", "2i", 0.2638, 0.0307, 0.6801], ["C", "2i", 0.4337, 0.9495, 0.708], ["C", "2i", 0.4761, 0.1701, 0.5786], ["C", "2i", 0.493, 0.2168, 0.2031], ["O", "2i", 0.0441, 0.5557, 0.6262], ["O", "2i", 0.065, 0.3831, 0.1642], ["O", "2i", 0.1106, 0.752, 0.7113], ["N", "2i", 0.1898, 0.7097, 0.2577], ["N", "2i", 0.315, 0.2569, 0.5458], ["N", "2i", 0.4612, 0.979, 0.3437], ["H", "2i", 0.0807, 0.2575, 0.5707], ["H", "2i", 0.1075, 0.8343, 0.4702], ["H", "2i", 0.1819, 0.7809, 0.9287], ["H", "2i", 0.197, 0.0427, 0.953], ["H", "2i", 0.1743, 0.5749, 0.1304], ["H", "2i", 0.1808, 0.9947, 0.4097], ["H", "2i", 0.1962, 0.0871, 0.178], ["H", "2i", 0.178, 0.9725, 0.7183], ["H", "2i", 0.3681, 0.282, 0.2321], ["H", "2i", 0.5185, 0.7943, 0.8971], ["H", "2i", 0.4297, 0.7135, 0.7985], ["S", "2i", 0.0633, 0.6114, 0.7415], ["S", "2i", 0.394, 0.7303, 0.4949], ["F", "2i", 0.2286, 0.3015, 0.8621], ["F", "2i", 0.2901, 0.4759, 0.9351], ["F", "2i", 0.3809, 0.4222, 0.7487]], "relaxed_in": "r²SCAN+rVV10", "before_relaxation": {"source": "a measured one from the Crystallography Open Database", "space_group": "P-1", "cell": {"a": 9, "b": 9.109, "c": 10.937, "alpha": 75.07, "beta": 88.59, "gamma": 68.97}, "sites": [["Ag", "2i", 0.236, 0.4915, 0.4126], ["C", "2i", 0.1914, 0.8031, 0.0329], ["C", "2i", 0.1933, 0.9489, 0.0459], ["C", "2i", 0.195, 0.685, 0.1398], ["C", "2i", 0.1974, 0.9706, 0.1639], ["C", "2i", 0.2014, 0.8465, 0.2686], ["C", "2i", 0.2109, 0.8635, 0.3997], ["C", "2i", 0.2224, 0.1756, 0.5921], ["C", "2i", 0.2244, 0.4495, 0.8235], ["C", "2i", 0.2748, 0.0237, 0.6742], ["C", "2i", 0.4366, 0.9472, 0.7077], ["C", "2i", 0.4768, 0.167, 0.5809], ["C", "2i", 0.4923, 0.2182, 0.2032], ["O", "2i", 0.0645, 0.5634, 0.6096], ["O", "2i", 0.0735, 0.376, 0.2113], ["O", "2i", 0.1109, 0.7511, 0.7085], ["N", "2i", 0.2016, 0.7029, 0.2565], ["N", "2i", 0.3225, 0.2503, 0.5425], ["N", "2i", 0.4627, 0.9784, 0.3398], ["H", "2i", 0.1136, 0.2291, 0.5697], ["H", "2i", 0.1249, 0.8394, 0.4449], ["H", "2i", 0.1878, 0.7857, 0.953], ["H", "2i", 0.1918, 0.0316, 0.9747], ["H", "2i", 0.1928, 0.5869, 0.131], ["H", "2i", 0.1962, 0.9757, 0.3952], ["H", "2i", 0.1974, 0.0689, 0.1739], ["H", "2i", 0.2036, 0.9731, 0.7068], ["H", "2i", 0.3786, 0.2489, 0.1936], ["H", "2i", 0.4645, 0.7829, 0.8779], ["H", "2i", 0.4831, 0.7046, 0.7638], ["S", "2i", 0.0636, 0.6159, 0.7224], ["S", "2i", 0.3979, 0.7308, 0.4869], ["F", "2i", 0.1991, 0.3121, 0.8447], ["F", "2i", 0.2449, 0.4761, 0.9298], ["F", "2i", 0.3595, 0.426, 0.7672]]}}, "measured": ["Measured at an unlisted temperature: a = 9.000 Å, b = 9.109 Å, c = 10.937 Å, α = 75.07°, β = 88.59° and γ = 68.97° (Wang et al., Acta Crystallographica E, 2010; COD 2227641). The relaxed volume is 7.0% smaller. In the measured cell, the relaxed fractional coordinates put the farthest atom 0.60 Å from its measured place. One C atom's 3 nearest F in the measured crystal lie at a mean of 1.30 Å, and in the relaxed one the same atoms lie at a mean of 1.34 Å. One S atom's 3 nearest O in the measured crystal lie at a mean of 1.42 Å, and in the relaxed one the same atoms lie at a mean of 1.45 Å. Either the calculation or the measurement may be at fault, since published coordinates are often much less sure than the cell."], "notes_on_the_results": {"notes": ["DFT reaches this structure both by itself and after a learned potential has taken the relaxation's first steps. No distortion of lower symmetry was looked for, except any that an order of spins or orbitals brings, so the crystal may be unstable against one.", "The crystal's relaxation moved far from the starting structure.", "Its volume ends 7% smaller than in the measured structure from which it began. The calculation leaves out thermal and zero-point expansion.", "Through its 2 O and 2 N, Ag shares an edge with 1 Ag, and corners with 2 S. Through its 3 O, S1 shares corners with 2 Ag. That count leaves out C and F.", "The strongest bonds, judged by their lengths, form separate Ag₂C₂₂N₆H₂₂S₂ and CF₃SO₃ groups, and the shortest contact between those is H–H at 2.22 Å. That joins two of one kind of part, and not parts of different kinds. Between atoms other than H it is Ag–O at 2.69 Å.", "No moments survive from a start with parallel spins.", "The band gap is indirect, from the zone-boundary point k = (0.5, 0.5, 0.5) to a point near k = (−0.25, 0.17, 0.48). The least direct gap lies at a point near k = (−0.35, 0.2, 0.56). Here k is in the reciprocal axes of the conventional cell."]}, "run_times": {"relaxation_and_ground_state": ["The learned potential PET-MAD, first guess at the structure, which DFT may not use (70 atoms): 32 s on 4 vCPUs (Intel Xeon).", "r²SCAN+rVV10 single point, 2 runs (70 atoms, 18 k-points, spin-polarised): 15 to 29 s each on 16 vCPUs.", "r²SCAN+rVV10 relaxation, 4 runs (70 atoms): from 35 s (18 k-points, 2 steps) to 69 s (12 k-points, 14 steps) on 16 vCPUs, summing to 3.2 min.", "r²SCAN+rVV10 single point with band energies, 3 runs (70 atoms, 18 k-points): from 47 s (bands at 30 k-points) to 85 s (bands at 61 k-points) on 16 vCPUs (Intel Xeon), summing to 3.6 min.", "Together these used 2.0 vCPU-hours."]}}